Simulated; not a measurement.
{"title": "Ge₂H₆(g) → GeH₃* + GeH₃*, at two neighbouring atoms of a step's edge (bare Si and bare Si) on otherwise H-covered Si(001)-2×1 with unrebonded SB steps", "sort": "dissociative adsorption", "process": "epitaxy on Si from the vapour, or its doping, pretreatment or contamination", "equation": "Ge₂H₆(g) → GeH₃* + GeH₃*", "surface": "H-covered Si(001)-2×1 with unrebonded SB steps: a strip of the top layer, three dimers long, that repeats every eight surface spacings. The steps cross its dimer rows, and each atom of their edges keeps a dangling bond. Each dangling bond bears H, except at the reacting site. The site is two neighbouring atoms of a step's edge (Si and Si), which are bare. What it costs to uncover a site isn't counted. In the equation, * marks a group on the surface.", "molecules": ["digermane"], "series": [{"series": "dissociative adsorption, as the face changes (reaction: Ge₂H₆(g) → GeH₃* + GeH₃*; crystal: Si; cover of the other sites: H)", "what_changes": "the face", "here": "(001)-2×1 with unrebonded SB steps, at two neighbouring atoms of a step's edge (bare Si and bare Si)"}, {"series": "dissociative adsorption, as the reaction changes (crystal: Si; face: (001)-2×1 with unrebonded SB steps; cover of the other sites: H; at two neighbouring atoms of a step's edge (bare Si and bare Si))", "what_changes": "the reaction", "here": "Ge₂H₆(g) → GeH₃* + GeH₃*"}], "method": {"slab": "The slab has 7 atomic layers, and was built at the bulk's r²SCAN+rVV10 lattice constants. Its lowest two layers are held, as is the underside's ending of H. The top's reconstruction and cover were chosen, and weren't tested against others. For this record DFT relaxed all but the 128 held atoms of the slab's 302 (Si₂₀₄H₉₈), in a periodic cell of 15.37 by 30.75 Å at 90° (4.73 nm²) that is 27.5 Å high.", "dft": "Plane-wave PAW DFT in our DFT code, with a cutoff of 510 eV (around which the plane waves fade out), the single k-point (0.25, 0.25), Gaussian smearing of 0.02 eV and a dipole correction. Each gas is one molecule in a box, at the same cutoff. Structures were converged on r²SCAN+rVV10's own forces, to 0.03 eV/Å unless a doubt says otherwise, by our optimiser, in which a learned potential only chooses the next point. Each energy is then a single point with a search for lower electronic states, magnetic ones included. The values in HSE06-D3(BJ), rev-vdW-DF2 and RPBE are such single points on r²SCAN+rVV10's structures, and not those methods' own minima or saddles. RPBE has no dispersion term, so can put a state that dispersion binds, as it does a large adsorbed molecule, far too high.", "search": "Paths were searched with the potential PET-MAD (PET-MAD-S 1.6, learned from r²SCAN without spin), with D3(BJ) added. From 2 choices of reacting atoms it relaxed 310 poses with the bonds half made, tried to climb from 28 of them to saddles, and drove the bonds from 30 other starts, and found 10 paths, repeats included. DFT puts this surface lowest with parallel spins on its two bare atoms, but the potential knows no spin and searched on the closed shell's structure, so a radical's route could have been missed. 2 of the lowest paths were then tried in DFT. A path, or another reaction altogether, may exist.", "zero_point_terms": "They are harmonic, from the vibrations of 17 atoms at and around the reacting bonds, with all the others held. Each is for r²SCAN+rVV10's own states, and needn't suit a method whose value is between others.", "warnings": "The optimiser's points go through the program's interface for dynamics, which can warn of a trajectory's energy whenever the search jumps to an unrelated structure. A real change of electronic state at a given structure shows against its single point, and is then listed as a doubt."}, "known_errors": ["This sort of step missed our check against measurements. Against 3 measured activation energies of hydrides' and HCl's sticking on Si(001) and Ge(001), with zero-point terms added and the lowest of our mechanisms for each, r²SCAN+rVV10 was off by 0.33 eV on average (98% of their mean size), and too low in each. On the same structures the error was 0.26 eV (77%) in HSE06-D3(BJ), 0.21 eV (62%) in rev-vdW-DF2, 0.19 eV (57%) in RPBE. An apparent activation energy of sticking is only a rough measure of the saddle's energy from the gas.", "In 94 random steps of this kind, a second search with two to four times the tries found a path more than 0.1 eV lower, or one with no barrier, in 6, where barriers averaged 1.0 eV. Six slower ones hadn't ended, and neither search can find a mechanism that wasn't among its routes.", "On our structures, mostly of non-metals, VASP's single points repeated 133 of r²SCAN+rVV10's barriers to 0.008 eV on average (1% of their mean size), and 159 reaction energies to 0.012 eV (1%). A finer k-mesh moved such values by under 0.01 eV on average (under 1%), and by 0.17 eV at most.", "Energies are electronic ones, extrapolated to no smearing, with no zero-point, thermal or entropy terms and no spin–orbit coupling. They hold for this slab and coverage, and the slab's size wasn't varied for this case."], "reacting_bonds": {"where_the_product's_search_began": "GeH₃ goes to a surface Si atom and GeH₃ to the other", "bonds_to_form": ["Ge303–Si27", "Ge304–Si28"], "bonds_to_break": ["Ge303–Ge304"]}, "outcome": "No path for this step was found, so the barrier is unknown. One search ended thus: “It reacted in another way first.” The product is the lowest that a separate search with the potential found, relaxed by DFT.", "values": [{"quantity": "barrier", "definition": "No path was found.", "eV": null}, {"quantity": "adsorption energy", "definition": "The energy of the adsorbed complex less that of the reactants apart. It's negative where the gas binds, before it reacts. Only places near the reacting sites were searched.", "eV": {"r²SCAN+rVV10": -0.39, "HSE06-D3(BJ)": -0.61, "rev-vdW-DF2": -0.38, "RPBE": 0.39}, "agreement": "The slab's 3 methods with dispersion agree on the sign, and span 0.23 eV, or 59% of r²SCAN+rVV10's value. RPBE, without dispersion, has the opposite sign to r²SCAN+rVV10.", "zero_point_term_to_add_eV": {"r²SCAN+rVV10": 0.01}}, {"quantity": "reaction energy", "definition": "The energy of the surface after the step less that of the reactants apart. It's negative where the step releases energy.", "eV": {"r²SCAN+rVV10": -2.43, "HSE06-D3(BJ)": -2.74, "rev-vdW-DF2": -2.43, "RPBE": -1.45}, "agreement": "The slab's 3 methods with dispersion agree on the sign, and span 0.31 eV, or 13% of r²SCAN+rVV10's value. RPBE, without dispersion, has the same sign as r²SCAN+rVV10.", "zero_point_term_to_add_eV": {"r²SCAN+rVV10": 0.05}}], "states": {"about": "All of these are r²SCAN+rVV10's, unless a key names another method. An atom's number is its place in the cell, and a bonded neighbour is any atom within about 1.3 times the sum of the covalent radii, which at a saddle can be a mere contact. Energies count from the surface before the step, with any arriving gas far away. Stiff vibrations are the harmonic ones above 1300 cm⁻¹, of the atoms around the reacting bonds alone. Bader's charges are left out where their basins were doubtful, and on a slab with covalent bonds between like atoms, where their signs can mislead. Löwdin's are on another scale, and are too positive by the electrons that their orbitals miss, as their mean shows. Atoms' moments are Hirshfeld's. A slab's gap and edges are those of the whole thin slab at its k-points, surface states and underside included, so they aren't the material's own. Those points omit Γ, so they can overstate even the slab's gap, and serve only to compare states. Where a molecule has no bound empty level, its LUMO is a state of its box. The dipole is the whole cell's, and is positive where its positive end is on top.", "in_order": [{"state": "the surface before the step", "is": "a minimum", "stiff_vibrations_per_cm": [2158, 2165], "bonded_neighbours_Å": {"Si27": "Si59 2.32, Si3 2.34, Si58 2.35", "Si28": "Si59 2.32, Si4 2.34, Si60 2.35"}, "loewdin_charges_e": {"Si27": 0.01, "Si28": 0.01, "mean of all atoms": 0.04}, "moments_muB": {"cell": -2.0, "Si27": -0.59, "Si28": -0.59}, "gap_eV": {"r²SCAN+rVV10": 1.11, "HSE06-D3(BJ)": 1.45}, "band_edges_from_the_vacuum_eV": {"r²SCAN+rVV10": {"highest_filled": -5.06, "lowest_empty": -3.95}, "HSE06-D3(BJ)": {"highest_filled": -5.25, "lowest_empty": -3.8}}, "dipole_e_Å": 0.43}, {"state": "the arriving gas", "is": "a molecule of Ge₂H₆", "lengths_Å": {"Ge303–Ge304": 2.4}, "stiff_vibrations_per_cm": [2136, 2141, 2145, 2146, 2155, 2156], "bonded_neighbours_Å": {"Ge303": "H310 1.52, H309 1.52, H308 1.52, Ge304 2.40", "Ge304": "H306 1.52, H307 1.52, H305 1.52, Ge303 2.40"}, "loewdin_charges_e": {"Ge303": 0.28, "Ge304": 0.28, "mean of all atoms": 0.04}, "homo_lumo_gap_eV": {"r²SCAN+rVV10": 6.99, "HSE06-D3(BJ)": 7.16}}, {"state": "the adsorbed complex", "is": "a minimum off the path, the lowest that was found with the gas whole, which may lie at another site", "energy_eV": -0.39, "lengths_Å": {"Ge303–Ge304": 2.41, "Ge303–Si27": 3.62, "Ge304–Si27": 3.7}, "stiff_vibrations_per_cm": [2112, 2116, 2124, 2126, 2132, 2143, 2159, 2165], "bonded_neighbours_Å": {"Si27": "Si59 2.32, Si3 2.34, Si58 2.35", "Ge303": "H308 1.52, H310 1.53, H309 1.53, Ge304 2.41", "Ge304": "H305 1.53, H307 1.53, H306 1.53, Ge303 2.41"}, "loewdin_charges_e": {"Si27": 0.01, "Ge303": 0.25, "Ge304": 0.25, "mean of all atoms": 0.04}, "moments_muB": {"cell": -2.0, "Si28": -0.58, "Si27": -0.53}, "gap_eV": {"r²SCAN+rVV10": 1.08, "HSE06-D3(BJ)": 1.42}, "dipole_e_Å": 0.44}, {"state": "the surface after the step", "is": "a minimum", "energy_eV": -2.43, "lengths_Å": {"Ge303–Si27": 2.39, "Ge304–Si28": 2.39, "Ge303–Ge304": 4.84}, "stiff_vibrations_per_cm": [2106, 2108, 2127, 2128, 2142, 2151, 2154, 2161], "bonded_neighbours_Å": {"Si27": "Si3 2.36, Si59 2.36, Si58 2.37, Ge303 2.39", "Si28": "Si59 2.36, Si4 2.36, Si60 2.37, Ge304 2.39", "Ge303": "H310 1.52, H308 1.53, H309 1.53, Si27 2.39", "Ge304": "H306 1.52, H307 1.53, H305 1.53, Si28 2.39"}, "loewdin_charges_e": {"Si27": 0.02, "Si28": 0.02, "Ge303": 0.24, "Ge304": 0.24, "mean of all atoms": 0.04}, "gap_eV": {"r²SCAN+rVV10": 1.97, "HSE06-D3(BJ)": 2.43}, "band_edges_from_the_vacuum_eV": {"r²SCAN+rVV10": {"highest_filled": -5.4, "lowest_empty": -3.43}, "HSE06-D3(BJ)": {"highest_filled": -5.66, "lowest_empty": -3.23}}, "dipole_e_Å": 0.41}]}, "structures": {"about": "Positions in Å of the reacting groups and the atoms that hold them, with the vacuum along +z. The slab is periodic in its plane, so two bonded atoms may be printed a cell apart. The minima and saddles are r²SCAN+rVV10's.", "the surface before the step": "Si3 8.40 15.38 15.01; Si4 10.81 15.39 15.01; Si27 7.76 13.52 13.74; Si28 11.46 13.53 13.73; Si58 5.76 13.47 12.50; Si59 9.61 13.37 12.34; Si60 13.46 13.47 12.50", "the surface after the step": "Si3 8.41 15.48 14.97; Si4 10.81 15.47 14.97; Si27 7.72 13.53 13.83; Si28 11.50 13.53 13.83; Si58 5.77 13.51 12.50; Si59 9.61 13.31 12.44; Si60 13.45 13.51 12.49; Ge303 7.21 12.09 15.67; Ge304 12.05 12.10 15.66; H305 12.71 13.04 16.68; H306 10.87 11.42 16.34; H307 13.09 11.05 15.28; H308 6.14 11.07 15.31; H309 6.63 13.02 16.73; H310 8.42 11.37 16.27"}, "run_times": ["relaxations with the learned potential PET-MAD and D3(BJ) (302 atoms): 51 s on 8 vCPUs (AMD EPYC).", "r²SCAN+rVV10 relaxation in our DFT code, with the learned potential PET-MAD choosing the steps, 2 runs (302 atoms): 612 to 679 s each on 16 vCPUs (AMD EPYC).", "a run of our DFT code that needed more memory, 2 runs (302 to 310 atoms): 153 to 257 s each on 16 vCPUs (AMD EPYC).", "r²SCAN+rVV10 single point in our DFT code, with a search for lower electronic states, 11 runs (302 to 310 atoms): 282 to 975 s each on 32 vCPUs (AMD EPYC, Intel Xeon).", "r²SCAN+rVV10 single point in our DFT code, with a search for lower electronic states (302 atoms): 1,069 s on 16 vCPUs (AMD EPYC).", "search for the step's paths with the learned potential PET-MAD and D3(BJ), 2 runs (310 atoms): 7,998 to 18,624 s each on 16 vCPUs (AMD EPYC).", "r²SCAN+rVV10 relaxation in our DFT code, with the learned potential PET-MAD choosing the steps, 10 runs (302 to 310 atoms): 342 to 1,905 s each on 32 vCPUs (AMD EPYC, Intel Xeon).", "r²SCAN+rVV10 relaxation of a molecule in our DFT code, with the learned potential PET-MAD choosing the steps (8 atoms): 21 s on 8 vCPUs (AMD EPYC).", "r²SCAN+rVV10 single point of a molecule in our DFT code, with a search for lower electronic states (8 atoms): 20 s on 8 vCPUs (AMD EPYC).", "r²SCAN+rVV10 search for saddles and their ends in our DFT code, with the learned potential PET-MAD choosing the steps (310 atoms): 17,303 s on 32 vCPUs (AMD EPYC).", "search for the lowest product with the learned potential PET-MAD and D3(BJ) (310 atoms): 1,141 s on 16 vCPUs (Intel Xeon).", "rev-vdW-DF2 single point of a molecule in our DFT code, with a search for lower electronic states (8 atoms): 14 s on 8 vCPUs (AMD EPYC).", "RPBE single point of a molecule in our DFT code, with a search for lower electronic states (8 atoms): 6 s on 8 vCPUs (AMD EPYC).", "HSE06-D3(BJ) single point of a molecule in our DFT code, with a search for lower electronic states (8 atoms): 18 s on 8 vCPUs (AMD EPYC).", "rev-vdW-DF2 single point in our DFT code, with a search for lower electronic states, 4 runs (302 to 310 atoms): 159 to 590 s each on 32 vCPUs (AMD EPYC).", "RPBE single point in our DFT code, with a search for lower electronic states, 3 runs (302 to 310 atoms): 393 to 1,583 s each on 32 vCPUs (AMD EPYC, Intel Xeon).", "HSE06-D3(BJ) single point in our DFT code, with a search for lower electronic states, 3 runs (302 to 310 atoms): 43 to 62 s each on one H200.", "RPBE single point in our DFT code, with a search for lower electronic states (310 atoms): 383 s on 16 vCPUs (AMD EPYC).", "r²SCAN+rVV10 force constants by finite differences in our DFT code (310 atoms): 5,991 s on 16 vCPUs (AMD EPYC).", "r²SCAN+rVV10 force constants by finite differences in our DFT code (8 atoms): 106 s on 8 vCPUs (AMD EPYC).", "r²SCAN+rVV10 force constants by finite differences in our DFT code, 3 runs (302 to 310 atoms): 2,701 to 6,347 s each on 32 vCPUs (AMD EPYC).", "a run of our DFT code that needed more memory (310 atoms): 13,794 s on 32 vCPUs (Intel Xeon).", "r²SCAN+rVV10 search for saddles and their ends in our DFT code, with the learned potential PET-MAD choosing the steps (310 atoms): 19,103 s on 60 vCPUs (Intel Xeon).", "HSE06-D3(BJ) single point in our DFT code, with a search for lower electronic states (310 atoms): 64 s on one H100."]}